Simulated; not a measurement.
{"material": "amorphous SiO₂/largely crystalline HfO₂ with an oxide layer of 75% Y and 25% B", "family": "dipole layers between amorphous silica and largely crystalline hafnia", "design": {"dopant": "Y", "codopant": "B", "share": 25}, "added_cations_1e14_per_cm2": {"B": 1.81, "Y": 5.44}, "method": "Learned potentials made this structure. NEP89 quenched the two films, and PET-MAD relaxed them, and then, with every mass set to 25 u, melted the middle of the stack at 5000 K, held it at 3200 K for 4.5 ps, cooled it to 1400 K in 9 ps and then to 100 K, and relaxed it. r²SCAN at 500 eV (PAW, Γ point, dipole correction) then relaxed it for up to 12 steps, towards 0.12 eV/Å. Atoms tagged 0 stayed where the potentials put them, and those tagged 2 moved as one body. The undoped stacks' and crystalline oxides' values were calculated beforehand in the DFT code, with the same PAW files. A threshold shift is the vacuum step of a blank, which is the same stack with a layer of HfO₂, less this stack's.", "check_against_measurements": "This method missed its check: for six elements, differences between mean shifts were 0.32 V off, where 0.25 was allowed and predicting no change gives 0.44. That supports a large change's direction, and not its size. The other quantities are unchecked. No measured shift was compared for B. Measured with Y alone, in other stacks: −0.14 V for 0.1 nm of its oxide, and −0.22 V for 0.7 nm (Zheng et al., IEEE Transactions on Electron Devices, 2022).", "limits": "There is no silicon channel, gate metal or fixed charge, and the layer was put at the interface by hand. The potentials have no explicit long-range electrostatics. PET-MAD's energies favour large dipoles more than r²SCAN's do, so it probably exaggerates differences between layers. The slab's free faces can set its gap. The melt's height is fixed by an assumed volume for each oxide, which the added thickness mostly repeats.", "note": "This is one small glass. Its step scatters from glass to glass by 0.6 to 1.2 V, depending on the layer, so only the mean of many is a prediction. A state's shares are as the DFT code divides it among the atoms, and another division would give other shares.", "zero_of_the_shifts": "The blank only adds HfO₂ to HfO₂, which should shift nothing, yet its vacuum step lies 0.26 ± 0.05 V from that of the stack with no layer, for an unknown cause. So the zero of these shifts is unsure by about that much, and those from the blank were mostly more negative than the measured ones.", "threshold_shift_of_all_cells_V": {"mean": -0.289, "standard_error": 0.069, "cells": 127, "mean_from_the_stack_with_no_layer": -0.021}, "r2SCAN": {"vacuum_step_hafnia_less_silica_eV": -1.812, "slab_gap_eV": 4.221, "highest_filled_state_shares": {"O": 0.95, "Si": 0.02, "Hf": 0.02, "Y": 0.01, "B": 0.0}, "lowest_empty_state_shares": {"O": 0.38, "Si": 0.0, "Hf": 0.61, "Y": 0.0, "B": 0.01}, "threshold_shift_V": 0.667, "largest_force_left_eV_per_angstrom": 0.108, "dopants": {"B": {"effective_coordination_number": 2.92, "oxygen_bond_angstrom": 1.38, "share_of_its_oxygens_on_Si": 0.17, "share_of_its_oxygens_on_Hf": 0.67}, "Y": {"effective_coordination_number": 5.23, "oxygen_bond_angstrom": 2.284, "share_of_its_oxygens_on_Si": 0.37, "share_of_its_oxygens_on_Hf": 0.74}}, "Si_O_Si_bridges": 41, "oxygens_on_one_Si": 14, "O_O_bonds": 0}, "structure_from_the_learned_potentials": {"cell_angstrom": [10.5, 10.5, 29.0], "elements": "O O O O O O O O O Si O O Si Si O Si Si Si O O O O O O O Si O O O O O Si O O O O O O O O O O Si Si Si O Si O O O Si O O O Si Si O O Si Si Si O Si O Si Si O O Si O Si Si O Hf O O Hf Hf Hf O O Hf Hf O O O O Hf O O O O Hf Hf Hf Hf Hf O O O O Hf Hf O O O Hf O Hf O O O Hf Hf O O Hf O O Hf O Hf O O O Hf Hf O O O O O O Hf O O O O O O O O O O O Y O O O O Y O Y B O Y Y O O B O O Y O", "tags": "01101110110101000101001000100111001000011100110111111101000100000100111121112212122111121122111111222112222212221121222222121221111122122212111111111111111111111111", "positions_angstrom": [[2.528, 2.356, 7.767], [2.614, 7.189, 10.964], [9.751, 0.121, 10.696], [9.384, 2.866, 5.494], [7.222, 2.002, 15.904], [8.458, 6.144, 12.09], [4.666, 2.413, 16.691], [5.701, 1.542, 8.152], [4.053, 2.287, 10.35], [2.463, 8.25, 9.727], [9.777, 0.232, 5.763], [0.405, 5.867, 11.112], [1.121, 2.605, 8.541], [4.101, 10.387, 13.682], [4.651, 5.591, 5.224], [5.046, 5.304, 8.378], [5.757, 1.38, 6.539], [10.079, 9.4, 9.742], [10.267, 6.33, 7.579], [7.659, 5.792, 15.285], [6.161, 8.542, 7.881], [0.676, 4.146, 8.384], [2.691, 4.496, 11.096], [8.3, 8.687, 6.212], [2.06, 7.514, 8.364], [2.782, 2.344, 6.148], [7.73, 9.133, 15.646], [6.246, 7.569, 5.438], [6.214, 5.723, 7.346], [9.477, 7.968, 10.294], [1.244, 9.308, 9.91], [9.406, 6.432, 10.835], [2.756, 3.814, 5.46], [6.211, 10.37, 6.065], [6.736, 2.095, 10.487], [10.495, 1.789, 7.699], [9.468, 9.701, 8.218], [2.093, 6.323, 6.055], [4.251, 1.66, 5.926], [3.912, 8.953, 9.461], [1.374, 2.303, 10.1], [6.265, 8.729, 10.562], [6.706, 8.83, 6.384], [8.045, 3.649, 6.08], [1.928, 5.855, 11.603], [0.175, 2.55, 19.619], [3.29, 5.213, 6.042], [6.595, 8.467, 13.233], [2.157, 2.2, 12.398], [4.991, 6.624, 9.342], [6.35, 8.773, 14.835], [5.55, 4.021, 9.194], [7.435, 0.179, 12.136], [2.788, 9.48, 13.534], [1.117, 7.121, 7.093], [7.439, 1.802, 11.92], [1.428, 1.684, 5.499], [7.371, 4.934, 5.252], [9.78, 4.975, 8.345], [2.678, 2.848, 11.047], [6.162, 5.963, 5.741], [6.855, 2.518, 6.104], [9.676, 9.382, 6.647], [8.59, 4.231, 7.52], [10.389, 1.69, 6.067], [5.369, 8.219, 9.282], [3.717, 4.89, 7.573], [0.492, 8.458, 6.402], [6.307, 9.5, 11.993], [8.967, 5.403, 9.657], [5.474, 2.443, 9.524], [2.696, 4.721, 17.238], [3.566, 9.066, 23.776], [5.514, 2.35, 14.79], [4.08, 2.695, 20.069], [10.229, 5.25, 14.314], [1.817, 2.666, 23.346], [1.818, 7.915, 23.343], [1.388, 9.257, 14.954], [7.069, 6.626, 23.712], [4.883, 10.27, 12.251], [3.566, 5.251, 22.245], [5.318, 7.914, 23.344], [2.707, 10.037, 16.159], [2.524, 4.134, 15.774], [8.49, 2.728, 18.257], [0.09, 2.345, 16.481], [0.071, 0.001, 22.245], [5.432, 8.038, 18.773], [6.242, 4.638, 17.762], [0.065, 3.816, 23.769], [5.316, 9.381, 21.956], [2.234, 1.842, 19.748], [8.905, 1.352, 19.683], [7.105, 9.381, 18.467], [1.654, 6.624, 19.605], [5.277, 6.098, 19.238], [8.107, 7.629, 18.109], [0.068, 6.627, 23.712], [3.569, 1.376, 23.718], [1.818, 4.13, 21.954], [0.518, 9.502, 18.505], [6.388, 2.558, 17.756], [8.82, 9.385, 21.952], [1.82, 1.404, 21.764], [8.821, 6.656, 21.758], [8.817, 2.664, 23.339], [0.068, 9.068, 23.77], [5.791, 5.632, 15.995], [7.065, 3.814, 23.765], [5.314, 1.402, 21.758], [7.069, 1.375, 23.709], [8.884, 6.355, 19.488], [10.421, 3.668, 17.97], [5.317, 6.653, 21.76], [1.857, 0.646, 18.179], [5.316, 2.665, 23.339], [8.817, 4.133, 21.951], [8.823, 1.405, 21.756], [0.067, 5.25, 22.244], [1.82, 6.652, 21.761], [7.068, 10.498, 22.243], [0.008, 0.087, 20.144], [3.568, 3.817, 23.772], [1.434, 5.606, 17.817], [7.066, 5.25, 22.244], [3.568, 10.499, 22.249], [0.087, 5.321, 20.117], [3.459, 0.184, 20.137], [8.912, 10.499, 18.084], [3.498, 5.702, 20.064], [2.229, 8.35, 18.713], [1.82, 9.379, 21.952], [8.819, 7.917, 23.34], [7.374, 10.352, 20.148], [3.567, 6.625, 23.716], [0.068, 1.375, 23.716], [5.315, 4.131, 21.949], [5.869, 0.27, 17.827], [7.068, 9.066, 23.769], [7.06, 5.615, 20.095], [2.258, 3.326, 18.141], [0.187, 0.237, 14.291], [9.32, 5.374, 17.749], [6.418, 2.309, 19.818], [0.238, 1.228, 12.163], [0.682, 7.313, 14.806], [5.418, 4.306, 14.66], [3.802, 1.405, 14.235], [5.328, 10.074, 14.785], [8.319, 4.61, 13.48], [5.548, 7.578, 15.583], [9.233, 7.013, 16.164], [0.76, 6.106, 14.087], [1.827, 5.94, 13.224], [3.837, 9.769, 18.141], [2.363, 1.958, 16.137], [10.394, 7.8, 19.467], [8.905, 2.489, 12.249], [5.244, 2.163, 20.482], [4.041, 5.656, 17.428], [10.491, 9.148, 16.579], [9.109, 0.632, 15.939], [6.583, 2.549, 13.084]]}, "structure_after_r2SCAN": {"cell_angstrom": [10.5, 10.5, 29.0], "elements": "O O O O O O O O O Si O O Si Si O Si Si Si O O O O O O O Si O O O O O Si O O O O O O O O O O Si Si Si O Si O O O Si O O O Si Si O O Si Si Si O Si O Si Si O O Si O Si Si O Hf O O Hf Hf Hf O O Hf Hf O O O O Hf O O O O Hf Hf Hf Hf Hf O O O O Hf Hf O O O Hf O Hf O O O Hf Hf O O Hf O O Hf O Hf O O O Hf Hf O O O O O O Hf O O O O O O O O O O O Y O O O O Y O Y B O Y Y O O B O O Y O", "tags": "01101110110101000101001000100111001000011100110111111101000100000100111121112212122111121122111111222112222212221121222222121221111122122212111111111111111111111111", "positions_angstrom": [[2.528, 2.356, 7.767], [2.647, 7.231, 10.946], [9.739, 0.121, 10.679], [9.384, 2.866, 5.494], [7.171, 2.041, 15.642], [8.566, 6.203, 12.083], [4.636, 2.401, 16.427], [5.701, 1.542, 8.152], [4.103, 2.261, 10.377], [2.481, 8.284, 9.704], [9.777, 0.232, 5.763], [0.47, 5.865, 10.974], [1.121, 2.605, 8.541], [4.036, 10.39, 13.474], [4.651, 5.591, 5.224], [5.046, 5.304, 8.378], [5.757, 1.38, 6.539], [10.098, 9.415, 9.722], [10.267, 6.33, 7.579], [7.693, 5.749, 15.102], [6.161, 8.542, 7.881], [0.676, 4.146, 8.384], [2.77, 4.528, 10.867], [8.3, 8.687, 6.212], [2.06, 7.514, 8.364], [2.782, 2.344, 6.148], [7.51, 9.293, 15.692], [6.246, 7.569, 5.438], [6.214, 5.723, 7.346], [9.528, 7.973, 10.256], [1.267, 9.35, 9.885], [9.464, 6.445, 10.786], [2.756, 3.814, 5.46], [6.211, 10.37, 6.065], [6.814, 2.092, 10.389], [10.495, 1.789, 7.699], [9.468, 9.701, 8.218], [2.093, 6.323, 6.055], [4.251, 1.66, 5.926], [3.936, 8.97, 9.434], [1.419, 2.269, 10.08], [6.331, 8.718, 10.519], [6.706, 8.83, 6.384], [8.045, 3.649, 6.08], [1.991, 5.837, 11.465], [0.197, 2.407, 19.355], [3.29, 5.213, 6.042], [6.67, 8.525, 13.185], [2.137, 2.391, 12.38], [4.998, 6.624, 9.344], [6.268, 8.806, 14.748], [5.543, 4.024, 9.2], [7.445, 0.233, 12.117], [2.658, 9.609, 13.222], [1.117, 7.121, 7.093], [7.513, 1.838, 11.821], [1.428, 1.684, 5.499], [7.371, 4.934, 5.252], [9.78, 4.975, 8.345], [2.719, 2.892, 10.994], [6.162, 5.963, 5.741], [6.855, 2.518, 6.104], [9.676, 9.382, 6.647], [8.59, 4.231, 7.52], [10.389, 1.69, 6.067], [5.384, 8.216, 9.273], [3.717, 4.89, 7.573], [0.492, 8.458, 6.402], [6.36, 9.525, 11.925], [8.955, 5.397, 9.653], [5.496, 2.444, 9.508], [2.699, 4.644, 16.943], [3.598, 8.927, 23.46], [5.463, 2.44, 14.549], [4.221, 2.498, 19.637], [10.291, 5.167, 14.25], [1.849, 2.526, 23.03], [1.85, 7.775, 23.027], [1.338, 9.204, 14.71], [7.101, 6.486, 23.396], [4.907, 10.247, 12.108], [3.598, 5.111, 21.929], [5.35, 7.774, 23.028], [2.681, 9.934, 15.877], [2.516, 4.045, 15.49], [8.511, 2.576, 17.926], [0.124, 2.301, 16.225], [0.103, -0.139, 21.929], [5.485, 7.937, 18.436], [6.217, 4.568, 17.55], [0.097, 3.677, 23.453], [5.348, 9.241, 21.64], [2.273, 1.724, 19.441], [8.892, 1.217, 19.38], [7.144, 9.284, 18.023], [1.691, 6.517, 19.291], [5.305, 6.013, 18.978], [8.171, 7.522, 17.821], [0.1, 6.487, 23.396], [3.601, 1.237, 23.402], [1.85, 3.99, 21.638], [0.536, 9.384, 18.211], [6.341, 2.449, 17.524], [8.852, 9.245, 21.636], [1.852, 1.264, 21.448], [8.853, 6.516, 21.442], [8.849, 2.524, 23.022], [0.1, 8.928, 23.454], [5.817, 5.617, 15.802], [7.097, 3.675, 23.449], [5.346, 1.262, 21.442], [7.101, 1.235, 23.393], [8.901, 6.271, 19.218], [10.45, 3.574, 17.76], [5.349, 6.513, 21.444], [1.876, 0.552, 17.882], [5.348, 2.525, 23.023], [8.849, 3.994, 21.635], [8.855, 1.265, 21.44], [0.099, 5.11, 21.928], [1.852, 6.512, 21.444], [7.1, 10.359, 21.927], [0.03, -0.049, 19.847], [3.6, 3.678, 23.455], [1.411, 5.526, 17.484], [7.098, 5.11, 21.927], [3.6, 10.36, 21.933], [0.122, 5.192, 19.797], [3.462, 0.05, 19.837], [8.994, 10.398, 17.784], [3.518, 5.566, 19.77], [2.268, 8.238, 18.413], [1.852, 9.239, 21.636], [8.851, 7.777, 23.024], [7.426, 10.174, 19.795], [3.599, 6.486, 23.399], [0.1, 1.236, 23.399], [5.347, 3.992, 21.633], [5.858, 0.275, 17.621], [7.1, 8.926, 23.453], [7.092, 5.517, 19.815], [2.263, 3.265, 17.882], [0.146, 0.239, 14.148], [9.302, 5.226, 17.52], [6.583, 2.189, 19.604], [0.321, 1.23, 12.086], [0.79, 7.232, 14.537], [5.328, 4.386, 14.432], [3.807, 1.425, 13.99], [5.15, 9.998, 14.647], [8.357, 4.567, 13.34], [5.52, 7.55, 15.427], [9.416, 6.785, 15.956], [0.845, 5.978, 13.929], [1.891, 5.729, 13.076], [3.856, 9.668, 17.835], [2.338, 1.896, 15.849], [10.446, 7.682, 19.18], [8.991, 2.488, 12.144], [5.357, 2.003, 20.171], [4.019, 5.599, 17.151], [10.48, 8.958, 16.313], [9.078, 0.719, 15.736], [6.667, 2.688, 12.923]]}, "run_times": ["melt and quench of 2 cells with the learned potential PET-MAD, 64 runs (164 atoms): 1,966 to 5,581 s each on 4 vCPUs (AMD EPYC, Intel Xeon).", "r²SCAN relaxation, 127 runs (164 atoms): 121 to 955 s each on 16 vCPUs (AMD EPYC, Intel Xeon).", "HSE06 single point, 4 runs (164 atoms): 541 to 671 s each on 16 vCPUs (AMD EPYC)."]}